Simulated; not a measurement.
{"material": "amorphous Si₉₀O₁₀ at 2.385 g/cm³", "nominal_atomic_percent": {"O": 10.0, "Si": 90.0}, "how_its_cells_were_made": "Learned potentials (NEPs) cooled 6 melts of about 100 atoms (starting temperature 2200 to 2700 K) at 4.4 to 240 K/ps, at the stated density. Of several coolings of each, the amorphous one of lowest energy was annealed by the learned potential PET-MAD. The amorphous ones were 4 from NEP89 and 2 from the NEP fitted to PBEsol. VASP, in r²SCAN+rVV10 without spin, then relaxed each glass's atoms at 0 K. Springs hindered gas molecules from forming while it was hot. The density is an input. So fast a quench leaves far more dangling bonds than a real film has, and the composition may really crystallise or unmix.", "cells": 6, "density": {"method": "It's an input.", "g_per_cm3": 2.39}, "pressure": {"method": "The static pressure at that density, in r²SCAN+rVV10 by our DFT code.", "known_error": "It was within 1.5 GPa of VASP's in 19 films. It depends on the quench, and isn't a prediction of a deposited film's stress.", "gpa": 1.6}, "thermal_conductivity": {"method": "Calculated by the harmonic theory of Allen and Feldman, in r²SCAN+rVV10 without spin, by our plane-wave PAW DFT code. That relaxed each cell's atoms again at its volume, to 0.003 eV/Å, and found its force constants by perturbation theory, at 500 eV and the k-point (¼, ¼, ¼). They were interpolated to 4×4×4 wavevectors, with the long-ranged forces of the Born charges. Those forces are left out in cells 1, 2, 3, 4 and 5, where the filled and empty levels at that k-point, which may be a defect's, lie within 0.5 eV, and the levels there are smeared by 0.05 eV. A mode's diffusivity sums its couplings to the others by the heat flux, and we gave that sum's delta function a Gaussian's standard deviation of 1.1 to 1.2 meV, which is four spacings of the lower half of the modes. The modes have Bose–Einstein statistics, and the structure is frozen at every temperature. Anharmonicity, the long free paths of sound waves, any electrons' heat and a film's interfaces are left out.", "known_error": "It failed its check, and can read far too low. For 17 films of silicon nitride, silicon and carbon at room temperature, it gave a median 0.7 of the measured value, and 0.4 to 1.0 for eight in ten. It told them apart no better than one constant does. Hydrogenated silicon came out at a third of the measured value, and a bulk diamond-like carbon at under a tenth. Three carbon films read 0.8 to 1.5 at room temperature, and 0.4 to 0.9 at 100 K.", "numerical_tests": "In tests on ten networks' cells, more k-points moved the value at 300 K by 1% or less, and the Born charges' forces by up to 3%. Twice the atoms raised silicon's by 11%. VASP's force constants, with our own sum, agreed within about 1% in one cell.", "cautions": ["Some of these results are doubtful; see the notes after them."], "at_300_k_w_per_m_k": 0.734, "its_standard_error_over_the_cells": 0.008, "by_cell_at_300_k_w_per_m_k": {"1": 0.76, "2": 0.713, "3": 0.716, "4": 0.744, "5": 0.723, "6": 0.748}, "thermal_diffusivity_at_300_k_mm2_per_s": 0.424, "by_temperature_w_per_m_k": {"100 K": 0.442, "150 K": 0.58, "200 K": 0.659, "250 K": 0.705, "300 K": 0.734, "400 K": 0.766, "500 K": 0.782, "600 K": 0.791}, "notes_on_the_results": {"cautions": ["In cell 6, halving or doubling the Gaussian changes the value at 300 K by 10%.", "In every cell, halving or doubling the Gaussian changes the value at 100 K by 10 to 16%."]}}, "minimum_thermal_conductivity": {"method": "Cahill and Pohl's formula, for comparison, with the speeds of sound from Voigt's averages of VASP's r²SCAN+rVV10 elastic constants. For those a learned potential proposed how the ions follow a strain.", "known_error": "For 17 films, the value at 300 K was a median 0.75 of the measured one, and 0.55 to 1.5 for eight in ten. It told them apart no better than one constant does.", "longitudinal_and_transverse_speeds_km_per_s": [7.62, 4.38], "at_300_k_w_per_m_k": 1.1, "at_high_temperature_w_per_m_k": 1.3}, "thermodynamics": {"method": "Our harmonic sums over the same r²SCAN+rVV10 modes of our DFT code, at constant volume.", "known_error": "They weren't checked against measurements. They leave out anharmonicity, expansion, the glass transition and the configurational entropy.", "heat_capacity_j_per_g_k": {"100 K": 0.297, "150 K": 0.46, "200 K": 0.582, "250 K": 0.667, "300 K": 0.727, "400 K": 0.8, "500 K": 0.84, "600 K": 0.864}, "vibrational_entropy_at_300_k_j_per_k_and_mole_of_atoms": 20.0, "zero_point_energy_mev_per_atom": 64.1}, "vibrations": {"method": "Our sums over the same harmonic r²SCAN+rVV10 modes and Allen–Feldman diffusivities of our DFT code, with the cells pooled. A participation ratio is 1 where all atoms share a mode's energy equally.", "known_error": "They weren't checked against measurements. In four cells of various glasses, VASP's wavenumbers agreed within about 5 cm⁻¹ (root mean square). So small a cell describes the lowest band poorly, and overstates a localised mode's participation ratio.", "columns": ["per cent of the modes", "their mean diffusivity in mm²/s", "per cent of the conductivity at 300 K", "their mean participation ratio at Γ", "per cent of the infrared intensity at Γ, by the Born charges of cell 6"], "by_wavenumber_per_cm": {"0 to 100": [5.2, 1.225, 19.2, 0.47, 0.8], "100 to 200": [26.5, 0.559, 42.8, 0.56, 3.0], "200 to 300": [11.9, 0.579, 18.5, 0.45, 3.7], "300 to 400": [16.6, 0.324, 12.9, 0.46, 5.5], "400 to 500": [24.2, 0.118, 6.0, 0.34, 13.6], "500 to 600": [9.3, 0.037, 0.6, 0.14, 8.9], "600 to 700": [1.4, 0.008, 0.0, 0.06, 8.7], "700 to 800": [1.3, 0.003, 0.0, 0.06, 4.9], "800 to 900": [0.6, 0.0, 0.0, 0.03, 0.0], "900 to 1000": [1.0, 0.003, 0.0, 0.03, 17.9], "1000 to 1100": [1.6, 0.003, 0.0, 0.04, 29.9], "1100 to 1200": [0.3, 0.001, 0.0, 0.03, 3.1], "1200 to 1300": [0.1, 0.0, 0.0, 0.02, 0.0]}}, "run_times": ["r²SCAN+rVV10 relaxation, perturbation theory and Allen–Feldman sums in our DFT code, 5 runs (100 atoms): 1,429 to 1,602 s each on 16 vCPUs (AMD EPYC).", "r²SCAN+rVV10 relaxation, perturbation theory with a field and Allen–Feldman sums in our DFT code (100 atoms): 1,682 s on 16 vCPUs (AMD EPYC)."]}